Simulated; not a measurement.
{"formula": "Ti8MnSn2", "space_group": "Immm", "property": "relaxed structure and formation energy", "method": {"name": "r²SCAN", "program": "dft", "known_error": "On magnetic metals in our tests, it missed measured formation enthalpies by 0.08 eV per atom and volumes by 2% on average. Its competing phases and elements may have used any of our builds. Put on one zero, their energies agreed within 0.13 meV per atom in nine of ten, but about one magnetic run in fifty ended in another state."}, "notes": ["A learned potential took the relaxation's first steps, and DFT finished it. No distortion of lower symmetry was looked for, except any that an order of spins or orbitals brings, so the crystal may be unstable against one.", "The values with spin–orbit coupling rest on a further run, with no atom moved and the spins started along c. All the others leave it out.", "The hull is built from a list of measured and predicted phases of these elements, in the same method. Most of those were relaxed by a learned potential and then loosely by DFT, which in a few left the potential's cell as it was.", "In our tests the cohesive energies of 22 transition metals missed by 0.4 eV per atom on average, and a compound carries its elements' errors in proportion.", "The states at the Fermi level are averaged over about 0.1 eV.", "A label such as Ti1 counts that element's sites, in the structure's order.", "Our list of phases has no other structure of this formula, so none was compared.", "r²SCAN puts grey tin, the reference for Sn, about 0.1 eV per atom too far below white tin, the metal (against the real difference in Mehl et al., arXiv:2010.07168). So a metal's formation energy can be about 0.1 eV too high for each Sn atom, as our fit to measured intermetallics also finds, with a wide scatter. That changes its energy above the hull only where elemental Sn is a competing phase.", "r²SCAN can give a metal moments that are too large, or that the real one lacks, and can choose the wrong order."], "values": {"formation_energy_eV_per_atom": -0.224, "energy_above_hull_meV_per_atom": 48, "cohesive_energy_eV_per_atom": 4.52, "band_gap_eV": 0.0, "states_at_fermi_level_per_eV_per_atom": 0.59, "unenhanced_sommerfeld_coefficient_mJ_per_K2_per_mol_of_atoms": 1.4, "density_g_per_cm3": 5.84, "volume_Å3_per_atom": 17.45, "magnetic_order": "antiferromagnetic", "kind_of_order_is_decided_in_this_method": true, "net_moment_μB_per_formula_unit": 0.0, "formation_energy_with_spin_orbit_eV_per_atom": -0.224, "band_gap_with_spin_orbit_eV": 0.0, "states_at_fermi_level_with_spin_orbit_per_eV_per_atom": 0.59, "dimensions_of_bonding": 3, "is_polar": false, "nearest_neighbours_Å": {"Ti–Mn": 2.31, "Ti–Ti": 2.78, "Ti–Sn": 2.9}, "neighbours": {"Ti1": "8 Ti at 2.78 to 3.14 Å, 2 Mn at 2.82 Å and 2 Sn at 2.93 Å", "Ti2": "8 Ti (2 at 2.78, 4 at 2.91 and 2 at 3.08 Å), 4 Sn (2 at 2.99 and 2 at 3.08 Å) and 2 Mn at 3.28 Å", "Ti3": "1 Mn at 2.31 Å, 8 Ti at 2.87 to 3.32 Å and 3 Sn (2 at 2.90 and 1 at 2.96 Å) [distorted anticuboctahedron]", "Mn": "12 Ti (4 at 2.31, 4 at 2.82 and 4 at 3.28 Å)", "Sn": "12 Ti at 2.90 to 3.08 Å [anticuboctahedron]"}, "lowest_mixture_of_other_formulas": [{"formula": "Ti3Sn", "space_group": "Pm-3n", "share_of_atoms": 0.727, "formation_energy_eV_per_atom": -0.344, "structure_is_by_analogy": true}, {"formula": "TiMn", "space_group": "Pm-3m", "share_of_atoms": 0.182, "formation_energy_eV_per_atom": -0.124, "structure_is_by_analogy": true}, {"formula": "Ti", "share_of_atoms": 0.091}], "energy_above_that_mixture_meV_per_atom": 48}, "structure": {"cell": {"a": 4.688, "b": 6.147, "c": 13.325}, "sites": [["Ti", "4g", 0, 0.2558, 0], ["Ti", "4i", 0, 0, 0.172], ["Ti", "8l", 0, 0.2388, 0.3755], ["Mn", "2b", 0, 0.5, 0.5], ["Sn", "4j", 0.5, 0, 0.311]], "relaxed_in": "r²SCAN", "before_relaxation": {"source": "a calculated one from the Alexandria database", "space_group": "Immm", "cell": {"a": 4.679, "b": 6.13, "c": 13.34}, "sites": [["Ti", "4g", 0, 0.2536, 0], ["Ti", "4i", 0, 0, 0.1725], ["Ti", "8l", 0, 0.2394, 0.373], ["Mn", "2b", 0, 0.5, 0.5], ["Sn", "4j", 0.5, 0, 0.3115]]}}, "notes_on_the_results": {"notes": ["The formation energy is relative to ω-Ti (lower in r²SCAN than its usual form), antiferromagnetic δ-Mn (lower in r²SCAN than its usual form) and grey Sn."]}, "run_times": {"relaxation_and_ground_state": ["The learned potential PET-OMat, first guess at the structure, which DFT may not use (11 atoms): 9 s on 4 vCPUs (AMD EPYC).", "r²SCAN single point, 4 runs (11 atoms, spin-polarised): from 57 s (200 k-points, light settings) to 3.7 min (48 k-points) on 4 vCPUs (AMD EPYC), summing to 7.2 min.", "r²SCAN single point, 3 runs (spin-polarised, light settings): from 42 s (11 atoms, 200 k-points) to 66 s (22 atoms, 100 k-points) on 16 vCPUs (AMD EPYC), summing to 2.8 min.", "r²SCAN relaxation, 5 runs (spin-polarised): from 22 s (11 atoms, 192 k-points, 6 steps) to 36 s (22 atoms, 96 k-points, 5 steps) on 16 vCPUs (AMD EPYC), summing to 2.3 min.", "r²SCAN single point, 10 runs (11 atoms, light settings): from 14 s (200 k-points) to 42 s (200 k-points, spin-polarised) on 4 vCPUs (AMD EPYC), summing to 4.8 min.", "r²SCAN single point, 17 runs (spin-polarised): from 17 s (11 atoms, 480 k-points) to 77 s (22 atoms, 120 k-points, light settings) on 16 vCPUs (AMD EPYC), summing to 9.4 min.", "r²SCAN single point with band energies (22 atoms, 240 k-points, bands at 133 k-points, spin-polarised): 89 s on 16 vCPUs (AMD EPYC).", "r²SCAN single point with density of states (22 atoms, 64 k-points, 512-point k-mesh for the density of states, spin-polarised): 45 s on 16 vCPUs (AMD EPYC).", "r²SCAN+SOC single point with density of states (22 atoms, 64 k-points, 512-point k-mesh for the density of states): 3.0 min on 16 vCPUs (AMD EPYC).", "Together these used 6.1 vCPU-hours."]}}